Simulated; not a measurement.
{"series": "Interstitials at the perfect screw dislocation (shuffle set) in CdTe", "what_changes": "the defect", "about": "These values are gathered from the members' own records, and the series may have further members that aren't given here. A pair of members is compared in the methods that have both. The methods disagree on it if two put it in opposite orders, each by more than any stated margin, and it's otherwise too close to tell if one is within that margin. Signs are counted likewise. A percentage is null where the mean size is within the margin. Agreement between methods doesn't show that they're right.", "quantities": [{"quantity": "the binding energy at the best place found, with the Fermi level at mid-gap unless a note says otherwise, in eV (positive for attraction)", "methods_and_checks": ["Plane-wave PAW DFT, on periodic arrays of dislocations 1 to 4 nm apart. r²SCAN relaxed the structures, and the other methods are single points. This kind of calculation missed its small check against measurements. In Si, r²SCAN binds neutral O 44% and neutral B 90% more strongly than measured, and neutral Au 53% more weakly, though measurements average over sites. A weaker check of sites, mostly against images of nitride alloys, passed with 9 of 10: in eight cases in GaN, AlN and diamond (four from one experiment) r²SCAN puts the solute on the observed side of the core, as its size alone would, and in GaN it picks the dislocation that gathers more Al, but not the one that gathers more Mg. Binding energies in other hosts, and the charge levels, are unchecked."], "members": [{"member": "H", "note": "Its charge is +1 at the core and +1 in the perfect crystal. Its record lists doubts.", "r²SCAN": 0.52, "HSE06": 0.61, "dielectric-dependent r²SCAN hybrid": 0.6}, {"member": "Li", "note": "Its charge is +1 at the core and +1 in the perfect crystal.", "r²SCAN": 0.04, "HSE06": 0.04, "dielectric-dependent r²SCAN hybrid": 0.04}, {"member": "Na", "note": "Its charge is +1 at the core and +1 in the perfect crystal. Its record lists doubts.", "r²SCAN": 0.18, "HSE06": 0.27, "dielectric-dependent r²SCAN hybrid": 0.26}, {"member": "Cl", "note": "Its charge is +1 at the core and −1 in the perfect crystal. Its record lists doubts.", "r²SCAN": 1.39, "HSE06": 1.71, "dielectric-dependent r²SCAN hybrid": 1.51}, {"member": "Cu", "note": "Its charge is +1 at the core and +1 in the perfect crystal. Its record lists doubts.", "r²SCAN": 0.53, "HSE06": 0.73, "dielectric-dependent r²SCAN hybrid": 0.69}, {"member": "Ag", "note": "Its charge is +1 at the core and +1 in the perfect crystal. Its record lists doubts.", "r²SCAN": 0.47, "HSE06": 0.67, "dielectric-dependent r²SCAN hybrid": 0.62}], "agreement": {"margin": 0.03, "all methods": {"on_each_member's_sign": {"agree": 6, "disagree": 0}, "on_each_pair's_order": {"agree": 13, "disagree": 1, "too_close_to_tell": 1}}, "HSE06 against r²SCAN": {"on_each_member's_sign": {"agree": 6, "disagree": 0}, "on_each_pair's_order": {"agree": 13, "disagree": 1, "too_close_to_tell": 1}, "mean_difference": 0.15, "mean_absolute_difference_as_percent_of_the_mean_size": 28.8, "mean_absolute_difference_in_changes_between_members_as_percent_of_their_mean_size": 26.0}, "dielectric-dependent r²SCAN hybrid against r²SCAN": {"on_each_member's_sign": {"agree": 6, "disagree": 0}, "on_each_pair's_order": {"agree": 13, "disagree": 0, "too_close_to_tell": 2}, "mean_difference": 0.0983, "mean_absolute_difference_as_percent_of_the_mean_size": 18.8, "mean_absolute_difference_in_changes_between_members_as_percent_of_their_mean_size": 13.4}}}]}